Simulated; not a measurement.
{"formula": "MoRh2Pd", "space_group": "Pmmn", "property": "orbital make-up of the electronic states", "method": {"name": "r²SCAN, with Löwdin's projections of the states", "program": "our DFT code", "known_error": "In our tests on 61 crystals, our DFT code and VASP agreed within 0.05 eV on a centre and 1 point on a share nine times in ten, but another choice of orbitals often changes a share by 10 to 60% of itself, and typically moves a centre by 0.1 eV, or by 0.3 for an early metal's d and 0.7 for a metal's p."}, "notes": ["Our DFT code projects the states on free atoms' orbitals, made orthogonal by Löwdin's method, and our own script averages over energy, so counts and shares are approximate.", "A shell's centre is the mean energy of the middle 80% of its filled states, over all its element's atoms, and its marks are the means around their 10% and 90% points. Its count includes its share of the bonds, so a formally empty shell has one too.", "Energies are from the Fermi level, and states are counted down to −12 eV, or −17 for Mo 4d. A shell may have gaps between its marks, so its centre is a mean and needn't be a level. Weight in a distant band can pull a mark far out, and the centre too.", "Densities of states are of both spins, and are converged to about 5%, except beside narrow peaks and in dips. Those at the Fermi level are averaged over about 0.1 eV, so beside a steep edge they take in its tail.", "The rest of the states lies in shells that aren't named, such as most elements' outer s, or in no orbital, as between the atoms. Most metals' empty p shells aren't projected on, so their neighbours' counts and shares take in part of that weight."], "structure": {"origin_choice": 2, "cell": {"a": 4.358, "b": 5.536, "c": 4.734}, "sites": [["Mo", "2a", 0.25, 0.25, 0.177], ["Rh", "4e", 0.25, 0.0023, 0.6734], ["Pd", "2b", 0.25, 0.75, 0.1657]], "relaxed_in": "r²SCAN", "starting_structure": "a calculated one from the Alexandria database"}, "values": {"filled_shells": {"Mo 4d": {"electrons_per_atom": 5.0, "centre_eV": -3.12, "lower_mark_eV": -5.6, "upper_mark_eV": -0.8}, "Rh 4d": {"electrons_per_atom": 8.2, "centre_eV": -3.06, "lower_mark_eV": -5.4, "upper_mark_eV": -0.9}, "Pd 4d": {"electrons_per_atom": 9.1, "centre_eV": -3.83, "lower_mark_eV": -5.7, "upper_mark_eV": -1.3}}, "states_at_the_fermi_level_per_eV_per_atom": 0.72, "mean_states_per_eV_per_atom_in_ranges_from_the_fermi_level": {"−1.5 to 0 eV": 0.95, "−0.3 to 0 eV": 0.68, "0 to 0.3 eV": 0.81, "0 to 1.5 eV": 0.97}, "shares_at_the_fermi_level_percent": {"Rh 4d": 48, "Mo 4d": 27, "Pd 4d": 16, "the rest": 9}, "states_at_the_fermi_level_per_eV_per_atom_of_its_element": {"Mo 4d": 0.77, "Rh 4d": 0.69, "Pd 4d": 0.46}}, "ground_state": {"method": "r²SCAN", "program": "our DFT code", "energy_above_hull_meV_per_atom": 41, "magnetic_order": "none"}, "notes_on_the_results": {"notes": ["Within 1.5 eV of the Fermi level the density of states, per eV and atom and averaged over about 0.1 eV, is highest (1.53) at +1.30 eV. Within 1.5 eV of the Fermi level it is lowest (0.59) at +0.40 eV."]}, "run_times": {"this_property": ["Our DFT code, r²SCAN single point with density of states (8 atoms, 448 k-points, 2,520-point k-mesh for the density of states): 23 s on 16 vCPUs (AMD EPYC)."]}}